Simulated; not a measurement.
{"formula": "AgBi2SbS6", "space_group": "R3", "property": "large polarons", "method": {"name": "r²SCAN+rVV10, by Fröhlich's model and Feynman's solution of it, from the band masses, the Born charges and the vibrations at Γ, with the response to a field in r²SCAN", "program": "dft", "known_error": "In our tests on six simple semiconductors and halides, the electrons' coupling lay within 20% of the value that follows from measurements in five (listed by Devreese, arXiv:cond-mat/0004497) and was half of it in CuCl (whose measured phonon we took from memory), and holes, edges of d or f bands and compounds of Pb, Bi or Po weren't tested."}, "notes": ["Spin–orbit coupling is left out. Where an edge is made of the levels of Bi or Sb, other than s levels, it can change that carrier's mass severalfold, and the other values change with the mass.", "Masses are in electron masses, at the polar phonons' energy from each band edge, and α is the Fröhlich coupling. The model leaves out short-range forces, which can trap a carrier whatever its α.", "Here k is in the reciprocal vectors of the cell that is given.", "The remaining notes are on the crystal's structure and ground state.", "r²SCAN+rVV10 puts Cu's and Ag's filled d levels too high, so such a compound's gap is typically 0.6 to 1.1 eV too narrow, and can close."], "caution": "Some of these results are doubtful; see the notes after them.", "structure": {"cell": {"a": 6.931, "c": 17.429}, "sites": [["Ag", "3a", 0, 0, 0], ["Bi", "3a", 0, 0, 0.2288], ["Bi", "3a", 0, 0, 0.7499], ["Sb", "3a", 0, 0, 0.4355], ["S", "9b", 0.0057, 0.4038, 0.1815], ["S", "9b", 0.0588, 0.6799, 0.0072]], "relaxed_in": "r²SCAN+rVV10", "starting_structure": "a calculated one from the Alexandria database"}, "values": {"electron_frohlich_coupling": 2.39, "electron_polaron_binding_meV": 65, "electron_polaron_mass_m_e": 4.8, "hole_frohlich_coupling": 1.33, "hole_polaron_binding_meV": 36, "hole_polaron_mass_m_e": 1.1, "mean_longitudinal_polar_phonon_meV": 26}, "ground_state": {"method": "r²SCAN+rVV10", "program": "dft", "energy_above_hull_meV_per_atom": 69, "magnetic_order": "none"}, "notes_on_the_results": {"notes": ["ε∞ is 10.93 and ε₀ is 30.7, and 1/ε∞ − 1/ε₀, as a mean over directions, is 0.0587. The longitudinal polar modes that screen most lie between 14 and 38 meV.", "Electrons, at Γ: the conductivity mass is 2.9, and α uses ⟨√m⟩² = 3.0. Summed over the polar modes, α is 2.39, and with a mean phonon of 26 meV the length √(ħ/2mω) is 6.9 Å. The polaron is bound by 65.3 meV, and its mass is 4.8.", "Holes, at a point near k = (0.02, 0.31, 0.25): the conductivity mass is 0.80, and α uses ⟨√m⟩² = 0.93. Summed over the polar modes, α is 1.33, and with a mean phonon of 26 meV the length √(ħ/2mω) is 12.5 Å. The polaron is bound by 35.7 meV, and its mass is 1.1. With the band's anisotropy, the coupling is taken to add to the polaron's mass as α = 1.59 would in a round band. By direction and band, the masses run from about 0.42 to 2.6 or more, so one mass stands for them only roughly.", "With so narrow a calculated gap, ε∞ and a light band's mass can be far off, and the polarons' values with them."]}, "run_times": {"this_property": ["r²SCAN+rVV10 finite-difference Γ-point phonons with their ground state (10 atoms, 98 k-points): 2.8 min on 16 vCPUs (Intel Xeon).", "r²SCAN DFPT permittivity and Born charges with their ground state (10 atoms, 98 k-points, further k-points of its own for the field's response): 26 s on 16 vCPUs (Intel Xeon).", "r²SCAN+rVV10 single point with band energies, 2 runs (10 atoms, 98 k-points): 16 s (bands at 77 k-points) and 82 s (bands at 393 k-points) on 16 vCPUs (Intel Xeon).", "r²SCAN+rVV10 single point with band energies (10 atoms, 98 k-points, bands at 1 k-point): 14 s on 4 vCPUs (Intel Xeon).", "Together these used 78 vCPU-minutes."]}}